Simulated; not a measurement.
{"formula": "Sc2NbGa3", "space_group": "Cmmm", "property": "plasma frequency and Fermi velocity", "method": {"name": "r²SCAN", "program": "The DFT code and BoltzTraP2 26.3.1", "known_error": "In our tests on 28 metals, its plasma frequencies missed the measured ones by 13% in the median and were mostly too high, most of all in the magnets Fe and FeSn, at 1.7 and 2.6 times the measured."}, "notes": ["BoltzTraP2 interpolated the bands from 3088 irreducible k-points. The sums over the Fermi surface are at 300 K, without spin–orbit coupling. The plasma frequency is Drude's, unscreened. All electrons are taken to have one mean free path λ, which isn't calculated. Correlations that make electrons heavier are left out.", "These are the figures of the magnetic order that is given, and can change much with that order."], "caution": "The crystal's structure or ground state is in some doubt; see the notes after the results.", "values": {"plasma_frequency_eV": 3.88, "rms_fermi_velocity_1e5_m_per_s": 4.21, "resistivity_times_mean_free_path_1e-16_ohm_m2": 15.4, "lowest_plasma_frequency_eV": 3.01, "highest_plasma_frequency_eV": 4.39, "resistivity_times_mean_free_path_along_best_axis_1e-16_ohm_m2": 11.8, "resistivity_times_mean_free_path_along_worst_axis_1e-16_ohm_m2": 24.5}, "structure": {"cell": {"a": 4.204, "b": 12.568, "c": 3.991}, "sites": [["Sc", "4i", 0, 0.3352, 0], ["Nb", "2a", 0, 0, 0], ["Ga", "2c", 0.5, 0, 0.5], ["Ga", "4j", 0, 0.1621, 0.5]], "relaxed_in": "r²SCAN", "starting_structure": "a calculated one from the Alexandria database"}, "ground_state": {"method": "r²SCAN", "program": "dft", "energy_above_hull_meV_per_atom": 122, "magnetic_order": "antiferromagnetic"}, "notes_on_the_results": {"notes": ["The plasma frequency is 4.39 eV along a, 4.10 along b and 3.01 along c, with a root mean square of 3.88. On their own k-mesh, these sums have 0.57 states per eV and atom at the Fermi level.", "The resistivity times λ is 11.8 × 10⁻¹⁶ Ω m² along a, 14.4 along b and 24.5 along c, with a harmonic mean of 15.4.", "The remaining notes are on the crystal's structure and ground state.", "Only some starts reach its moments, and DFT often gives such a metal moments that the real one lacks, so this one's may not be real."]}, "run_times": {"this_property": ["r²SCAN single point with band energies, 13 runs (12 atoms, 432 k-points, spin-polarised): from 24 s (bands at 81 k-points) to 88 s (bands at 320 k-points) on 16 vCPUs, summing to 12 min.", "BoltzTraP2, band interpolation and Boltzmann transport, 5 runs (12 atoms, 16 bands): from 4 s (81 irreducible k-points) to 73 s (3,088 irreducible k-points) on 4 vCPUs (AMD EPYC), summing to 1.7 min.", "Together these used 3.4 vCPU-hours."]}}